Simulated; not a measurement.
{"film": "amorphous InGaZnO₄", "defect": "one H in an oxygen vacancy", "method": "Plane-wave PAW DFT in VASP 6.6.1, with the potentials In_d, Ga_d_GW, Zn, O and H, at 450 eV, in a periodic amorphous cell of about 72 metal atoms, made self-consistent at the one k-point (¼, ¼, ¼). Each run begins with a rough one in PBEsol, which in a charged cell gives a BRMIX warning, as it starts from neutral atoms. Every run is a single point at a structure that r²SCAN relaxed in our DFT code, in a cell that a learned potential had quenched. A defect's structure is a minimum from a search about one site. It needn't be the lowest there, nor its charge the stable one. The cell has one defect for about 100 O, and a uniform background cancels any charge. Its O are matched to the perfect film's by the least movement, which also names any vacant site, and a distance from the defect is from the nearest of that site and its H. r²SCAN and LAK are meta-GGAs, and HSE06 is a screened hybrid. A quadrupole coupling, as NMR sees it, is C_Q = eQV_zz/h, where V_zz is the largest principal value in size of the electric field gradient at the nucleus, with the atoms at rest and no spin. η is that tensor's asymmetry, from 0 to 1, and near 1 the sign of C_Q means little. Q is 2.85783 for ²H, −25.58 for ¹⁷O, 772 for ¹¹⁵In, 107 for ⁷¹Ga and 122 for ⁶⁷Zn, in mb (Pyykkö, Mol. Phys. 116, 1328, 2018), the last good to 8%. The cores are frozen, so their polarisation is left out. The atoms described are any H, any hydroxyl's O, the nearest metal to any H on metal and, where electrons are trapped, the nearby metal or pair of metals whose spheres gain most s electrons in r²SCAN. Beside an H, those must also match the metals that hold the electrons in our DFT code. If that leaves no O or no metal, the most changed one is added, which is that within 4 Å whose 1s level the defect moves most, up or down. In, Ga and Zn count as bonded to O within 2.65, 2.35 and 2.5 Å, and to H within 2.45, 2.2 and 2.25, and H to O within 1.3.", "film's_making": "The film is modelled by 8 cubic, periodic and stoichiometric cells of 168 atoms, with no surface and no hydrogen of their own. A learned potential cooled each from a melt, at 10 K/ps from 1,900 to 700 K, at no pressure. r²SCAN relaxed the cells to zero pressure, though a cube keeps a shear stress of about 1 GPa, and aged them: it put a vacancy (neutral, and +2) or a proton at each O, or a hydride beside each metal atom, relaxed, undid that and relaxed again, and kept any form that was over 0.04 eV lower with no O–O or metal–metal bond. A wider search can still find lower ones. A sputtered or ALD film isn't made so, and its structure may differ.", "known_errors": "Against PySCF's r²SCAN with all electrons in 11 small molecules, the gradients at In, Ga and Zn were on average 10 to 12% too small with the usual potentials, and 2 to 4% with semicore ones, which free the next s and p shells. With either they were about 4% too small at O, and 3% too large at H. In four cells of amorphous InGaZnO₄, semicore potentials raised In's by 10%, Ga's by 9% and Zn's by 4%. No value here is corrected for that. In five defects' cells with the usual potentials, a cutoff of 600 eV or four k-points moved an element's in r²SCAN by under 1% on average. No larger cell was tried, and no second code has repeated a film.", "lab_check": "Against seven measured couplings of Zn, Ga and O in crystalline oxides and hydroxides, r²SCAN's median miss was 20%, which misses our bar of 15%, LAK's 20% and HSE06's 18%. r²SCAN's were 20 to 26% too small at three Ga, 43% at the one Zn, and up to 17% too large at three O. With semicore potentials, which we tried afterwards, its median miss was 18%. We found none at In or H, or in a film.", "series": "Quadrupole couplings: single H atoms in oxygen vacancies in amorphous InGaZnO₄", "cell": {"name": "cell 3, site 145", "atoms_with_no_defect": "In24 Ga24 Zn24 O96", "side_Å": 12.92, "film's_density_g/cm³": 5.84}, "charge": "+1", "hydrogen_is": "H on metal", "metals_about_the_vacant_site_in_the_perfect_film": "Ga2Zn", "atoms_within_4_Å_of_the_defect_or_described_below,_by_their_numbers_in_this_cell,_xyz_in_Å": "the vacant site: 0.08 0.38 0.09; H 167: 0.00 0.00 0.00; Ga 44: -0.67 -1.36 0.44; Zn 68: -0.93 2.58 0.36; O 78: -2.57 -1.00 -0.25; O 83: 0.84 0.15 2.80; O 158: 0.93 -2.36 1.25; O 134: -1.66 1.67 1.92; Ga 32: 1.96 1.38 2.09; O 122: 1.09 2.83 1.35; O 108: -1.60 -1.35 2.14; Ga 35: -1.01 0.24 2.88; O 104: -0.67 -2.87 -0.72; O 132: -1.28 -1.05 -2.72; O 163: -2.04 2.32 -1.26; Zn 64: 0.44 -2.19 -2.43; In 11: -2.83 0.41 -1.85; O 106: 2.19 -2.19 -1.47; O 144: 3.37 0.85 0.99; O 90: 2.81 0.53 -2.03; Ga 29: 2.25 -3.01 0.13; O 80: 0.81 2.31 -3.17", "about_this_form": ["The perfect film here is a lower form of the cell, to which the search for this defect led."], "nuclei": [{"nucleus": "²H of atom 167", "is": "an H on metal", "neighbours_(and_how_many_O_each_metal_has)": "Ga at 1.57 Å (4 O); nearest O at 2.77 and 2.83 Å", "C_Q_MHz": {"r²SCAN": 0.072, "LAK": 0.074, "HSE06": 0.072}, "η": {"r²SCAN": 0.0, "LAK": 0.01, "HSE06": 0.01}}, {"nucleus": "¹⁷O of atom 122", "is": "the most changed O within 4 Å", "neighbours_(and_how_many_O_each_metal_has)": "Ga at 1.85 Å (4 O), Zn at 2.05 Å (4 O), In at 2.20 Å (5 O), Zn at 2.26 Å (4 O)", "from_the_defect_Å": 2.93, "in_the_perfect_film": "Ga at 1.88 Å (4 O), Zn at 1.98 Å (4 O), In at 2.19 Å (5 O), Zn at 2.24 Å (5 O)", "moved_from_there_Å": 0.2, "in_the_perfect_film_in_r²SCAN": {"C_Q_MHz": -2.72, "η": 0.97}, "C_Q_MHz": {"r²SCAN": -1.55, "LAK": -1.36, "HSE06": -1.71}, "η": {"r²SCAN": 0.23, "LAK": 0.4, "HSE06": 0.19}}, {"nucleus": "⁷¹Ga of atom 44", "is": "the nearest metal to an H on metal", "neighbours": "O at 1.91, 1.95, 2.06 and 2.06 Å; H at 1.57 Å; nearest metal Ga at 2.94 Å", "from_the_defect_Å": 1.57, "in_the_perfect_film": "O at 1.87, 1.92, 1.94, 2.01 and 2.04 Å; nearest metal Ga at 2.97 Å", "moved_from_there_Å": 0.06, "in_the_perfect_film_in_r²SCAN": {"C_Q_MHz": -11.0, "η": 0.59}, "C_Q_MHz": {"r²SCAN": -21.5, "LAK": -21.5, "HSE06": -22.1}, "η": {"r²SCAN": 0.64, "LAK": 0.65, "HSE06": 0.66}}], "other_atoms_within_4_Å": {"columns": "the atom (and its neighbours), its distance from the defect in Å, C_Q in MHz in the perfect film in r²SCAN, the same here in r²SCAN, LAK and HSE06, and η here in r²SCAN", "rows": ["Zn 68 (4 O, was 5 O) 2.44 12.3 26.7 27.2 27.1 0.16", "O 78 (In3Ga) 2.77 -2.36 -2.63 -2.45 -2.76 0.81", "O 83 (Ga2Zn) 2.82 5.66 5.79 5.45 5.93 0.34", "O 158 (Ga3) 2.83 4.93 4.65 4.44 4.83 0.76", "O 134 (Ga2Zn) 2.84 4.79 5.62 5.23 5.85 0.69", "Ga 32 (4 O) 2.92 -14.2 13.1 13.4 13.7 0.83", "O 108 (InGa2) 3.00 3.48 3.55 3.38 3.66 0.36", "Ga 35 (4 O) 3.00 10.9 13.3 13.2 13.7 0.42", "O 104 (InGaZn2) 3.04 2.29 2.18 2.11 2.17 0.42", "O 132 (In2Zn2) 3.18 2.01 2.07 1.85 2.25 0.57", "O 163 (InGaZn) 3.18 5.72 6.23 5.87 6.41 0.38", "Zn 64 (5 O) 3.31 10.0 -9.8 -10.0 -10.1 0.93", "In 11 (6 O) 3.41 151 129 128 135 0.81", "O 106 (Ga2Zn) 3.43 6.04 6.13 5.73 6.31 0.33", "O 144 (In2GaZn) 3.44 -2.74 3.28 3.09 3.31 0.66", "O 90 (InGa2) 3.46 4.69 4.75 4.34 4.94 0.37", "Ga 29 (4 O) 3.76 13.0 14.1 14.1 14.8 0.58", "O 80 (GaZn2) 3.86 5.41 5.38 4.94 5.57 0.52"]}, "run_times": ["r²SCAN ground state, with core levels and field gradients, in VASP, 2 runs (168 atoms): 783 to 923 s each on 16 vCPUs (AMD EPYC).", "LAK ground state, with core levels and field gradients, in VASP (168 atoms): 567 s on 16 vCPUs (Intel Xeon).", "HSE06 ground state, with core levels and field gradients, in VASP (168 atoms): 2,732 s on 16 vCPUs (Intel Xeon)."]}